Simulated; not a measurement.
{"formula": "K2Tl3AgBr6", "space_group": "C2/m", "property": "orbital make-up of the electronic states", "method": {"name": "r²SCAN+rVV10, with Löwdin's projections of the states", "program": "our DFT code", "known_error": "In our tests on 61 crystals, our DFT code and VASP agreed within 0.05 eV on a centre and 1 point on a share nine times in ten, but another choice of orbitals often changes a share by 10 to 60% of itself, and typically moves a centre by 0.1 eV, or by 0.3 for an early metal's d and 0.7 for a metal's p."}, "notes": ["Our DFT code projects the states on free atoms' orbitals, made orthogonal by Löwdin's method, and our own script averages over energy, so counts and shares are approximate.", "A shell's centre is the mean energy of the middle 80% of its filled states, over all its element's atoms, and its marks are the means around their 10% and 90% points. Its count includes its share of the bonds, so a formally empty shell has one too.", "Energies are from the valence-band top, and states are counted down to −12 eV, or −17 for K 3p, Tl 6s, Tl 6p and Br 4p. A shell may have gaps between its marks, so its centre is a mean and needn't be a level. Weight in a distant band can pull a mark far out, and the centre too.", "The shares of the highest filled and the lowest empty state are means over any states that are degenerate with them. Those within 0.3 eV can differ, since a flatter band nearby can outweigh that state.", "The rest of the states lies in shells that aren't named, such as most elements' outer s, or in no orbital, as between the atoms. At the lowest empty state it is so large that the named shells are a poor description. Most metals' empty p shells aren't projected on, so their neighbours' counts and shares take in part of that weight.", "These states are calculated without spin–orbit coupling, which would split Br 4p and Tl 6p.", "The remaining notes are on the crystal's structure and ground state.", "r²SCAN+rVV10 puts Cu's and Ag's filled d levels too high, so such a compound's gap is typically 1 to 2 eV too narrow, and can close.", "With spin–orbit coupling a gap in r²SCAN+rVV10 is usually too narrow, so it needn't be nearer the real one than the gap without."], "structure": {"cell": {"a": 7.822, "b": 13.319, "c": 8.021, "beta": 108.73}, "sites": [["K", "4g", 0, 0.1623, 0], ["Tl", "2c", 0, 0, 0.5], ["Tl", "4h", 0, 0.3232, 0.5], ["Ag", "2b", 0, 0.5, 0], ["Br", "4i", 0.2714, 0, 0.2501], ["Br", "8j", 0.2227, 0.3484, 0.2206]], "relaxed_in": "r²SCAN+rVV10", "starting_structure": "a calculated one from the Alexandria database"}, "values": {"filled_shells": {"K 3p": {"electrons_per_atom": 6.0, "centre_eV": -12.67, "lower_mark_eV": -12.8, "upper_mark_eV": -12.6}, "Tl 6s": {"electrons_per_atom": 1.9, "centre_eV": -3.89, "lower_mark_eV": -5.0, "upper_mark_eV": -0.7}, "Tl 6p": {"electrons_per_atom": 0.8, "centre_eV": null, "lower_mark_eV": null, "upper_mark_eV": -1.4}, "Ag 4d": {"electrons_per_atom": 9.9, "centre_eV": -2.0, "lower_mark_eV": -3.0, "upper_mark_eV": -0.6}, "Br 4p": {"electrons_per_atom": 5.5, "centre_eV": -1.97, "lower_mark_eV": -3.4, "upper_mark_eV": -0.7}}, "shares_within_0.3_eV_of_the_valence_band_top_percent": {"Br 4p": 58, "Ag 4d": 29, "Tl 6s": 10, "Tl 6p": 2, "the rest": 1}, "shares_within_0.3_eV_of_the_conduction_band_bottom_percent": {"Tl 6p": 59, "Br 4p": 5, "the rest": 35}, "shares_of_the_highest_filled_state_percent": {"Br 4p": 58, "Ag 4d": 27, "Tl 6s": 13, "Tl 6p": 1, "the rest": 1}, "shares_of_the_lowest_empty_state_percent": {"Tl 6p": 55, "Br 4p": 2, "the rest": 43}}, "ground_state": {"method": "r²SCAN+rVV10", "program": "our DFT code", "energy_above_hull_meV_per_atom": 40, "magnetic_order": "none"}, "notes_on_the_results": {"notes": ["Part of Tl 6p lies far down, among the s bands, which pull its lower mark down to −14.2 eV, and can pull its centre too, which comes out at −4.18 eV, so neither is given as a value.", "The highest energy at which K 3p holds most of the states is −12.61 eV, and the next band begins 2.20 eV above that."]}, "run_times": {"this_property": ["Our DFT code, r²SCAN+rVV10 single point with density of states (12 atoms, 4×4×4 k-mesh, 648-point k-mesh for the density of states): 43 s on 16 vCPUs (Intel Xeon)."]}}